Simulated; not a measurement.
{"formula": "AlAs", "space_group": "F-43m", "property": "the elastic constants, and the bulk, shear and Young's moduli", "method": {"name": "small strains, starting from the crystal as relaxed in SCAN", "program": "VASP 6.6.1", "run_in": "SCAN", "as_run": ["VASP strained the relaxed crystal, in SCAN."], "in_general": "The cell is strained slightly along each independent direction, its atoms are relaxed, and the elastic constants are read from the stresses, in the ground state's own method and magnetic order. The moduli are Hill's means for a dense polycrystal at 0 K. They say how a perfect crystal gives at first, and nothing of when it yields or breaks. Our DFT code, VASP or ABINIT gives the forces and stresses, and our own scripts fit the constants to them. Outside our DFT code they also relax the atoms, and they correct VASP's stress for its cutoff."}, "notes": ["VASP strained the relaxed crystal, in SCAN."], "structure": {"cell": {"a": 5.67}, "sites": [["Al", "4a", 0, 0, 0], ["As", "4c", 0.25, 0.25, 0.25]], "relaxed_in": "SCAN", "starting_structure": "a measured one from the Crystallography Open Database"}, "values": {"bulk_modulus_in_GPa": 76, "shear_modulus_in_GPa": 45, "Young's_modulus_in_GPa": 113}, "notes_on_the_results": {"notes": ["Elastic constants in GPa (atoms relaxed under strains of about 1%): C₁₁ = 117, C₁₂ = 55.5, C₄₄ = 58.2.", "A polycrystal, by Hill's mean: bulk modulus 76.1 GPa, shear modulus 45.1 GPa, Young's modulus 113 GPa, Poisson's ratio 0.25."]}, "run_times": {"this_calculation": ["The learned potential PET-OMat, finite-difference Hessian to precondition DFT's relaxation, 2 runs (2 atoms): 10 to 12 s each on 4 vCPUs (AMD EPYC).", "VASP, SCAN relaxation in a fixed cell for the elastic constants, 2 runs (2 atoms, 7×7×7 k-mesh, 2 steps): 39 to 41 s each on 4 vCPUs (AMD EPYC).", "Together these used 6.8 vCPU-minutes."]}}